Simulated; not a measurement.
{"formula": "(NH4)2VOF4", "space_group": "Pna2_1", "property": "piezoelectric response", "method": {"name": "r²SCAN+U+rVV10 (U = 1 eV on V), from the Berry phases and stresses of strained cells, the Born charges and the vibrations at Γ, at 0 K, with those charges from Berry phases, and with the electronic permittivity in HSE06, in its magnetic order", "program": "dft", "known_error": "In our tests of r²SCAN on three crystals like wurtzite, d₃₃ was 2 to 20% from the measured one, and a soft crystal's coefficients, or those whose electrons' and atoms' parts largely cancel, can be much further off; none of those tests was on a magnet."}, "notes": ["Perturbation theory here doesn't take r²SCAN with spin, so the electronic permittivity, on which k² and g rest in part, is HSE06's. In our tests HSE06's electronic permittivity was 5% below the measured one in MnO, and 7 to 25% below PBEsol+U's in four oxides. The H nuclei's zero-point motion is left out, and can change the response greatly where a hydrogen bond is short or a group of atoms turns easily.", "The coefficients are the independent ones of one domain, in Voigt's notation, with x along a and y in the plane of a and b. e is for a held strain, and d for a free crystal. Both change sign in the inverted crystal.", "The remaining notes are on the crystal's structure and ground state.", "r²SCAN+U+rVV10 can choose the wrong magnetic order, or give one to a crystal that really has none.", "A U can give moments to a compound with one d electron that really has none, as it does the metal SrVO₃, and VO₂, whose ions really pair."], "caution": "Some of these results are doubtful; see the notes after them.", "structure": {"cell": {"a": 7.562, "b": 11.701, "c": 5.7}, "sites": [["N", "4a", 0.0079, 0.233, 0], ["N", "4a", 0.1599, 0.4103, 0.4927], ["H", "4a", 0.0259, 0.7784, 0.6734], ["H", "4a", 0.0384, 0.1555, 0.9281], ["H", "4a", 0.0483, 0.3685, 0.5475], ["H", "4a", 0.092, 0.7282, 0.4069], ["H", "4a", 0.1138, 0.2876, -0.0068], ["H", "4a", 0.1531, 0.4236, 0.3149], ["H", "4a", 0.1735, 0.488, 0.5783], ["H", "4a", 0.2286, 0.8621, 1.0232], ["V", "4a", 0.1683, 0.0709, 0.5145], ["O", "4a", 0.2006, 0.6333, 0.1984], ["F", "4a", -0.0028, 0.1898, 0.4701], ["F", "4a", 0.0055, 1.0112, 0.7554], ["F", "4a", 0.2118, 0.6107, 0.7331], ["F", "4a", 0.221, 0.4229, 1.0037]], "relaxed_in": "r²SCAN+U+rVV10 (U = 1 eV on V)", "starting_structure": "a calculated one from the Materials Project"}, "values": {"largest_longitudinal_e_C_per_m2": 0.31, "largest_longitudinal_d_pC_per_N": 5.0, "largest_shear_d_pC_per_N": 9.7, "size_of_hydrostatic_d_pC_per_N": 3.9, "largest_longitudinal_g_mV_m_per_N": 71.8, "largest_thickness_coupling_k2_percent": 1.9, "largest_shear_thickness_coupling_k2_percent": null, "largest_clamped_film_e31f_C_per_m2": 0.13, "largest_harvesting_figure_GPa": 0.23, "e_C_per_m2": {"e15": 0.11, "e24": 0.21, "e31": 0.08, "e32": 0.1, "e33": 0.3}, "d_pC_per_N": {"d15": 6.8, "d24": 9.7, "d31": -0.2, "d32": -0.5, "d33": 4.6}, "elastic_constants_GPa": {"C11": 50.8, "C12": 29.1, "C13": 21.8, "C22": 63.8, "C23": 29.6, "C33": 69.2, "C44": 22.0, "C55": 15.8, "C66": 24.6}}, "ground_state": {"method": "r²SCAN+U+rVV10", "program": "dft", "energy_above_hull_meV_per_atom": 8, "magnetic_order": "ferromagnetic", "kind_of_order_is_decided_in_this_method": false}, "notes_on_the_results": {"notes": ["The longitudinal e is largest in size along (x, y, z) = (0.00, 0.47, 0.88), at +0.31 C/m². Of that, +0.05 comes from the electrons with the atoms held, and +0.26 from the atoms' shifts.", "A plate's most nearly longitudinal thickness vibration has a coupling k² of up to 1.9%, with the plate's normal along (x, y, z) = (0.00, 0.48, 0.88). Along it, the static permittivity with the cell held is 7.8, and the stiffness against stretching is 70 GPa. A shear thickness vibration's k² is too unsure to count as a result, since a small error in the forces would change it by more than a quarter.", "In a film that its substrate holds in the plane, the transverse coefficient e₃₁,f, which is the charge on its faces for a stretch in the plane, is up to 0.13 C/m² in size, with the film's normal along (x, y, z) = (0.00, 0.79, 0.62). With that normal, e₃₁,f is −0.13 C/m² for a stretch along (x, y, z) = (0.00, −0.62, 0.79), against −0.04 for one across that. Of the −0.13, +0.01 comes from the electrons with the atoms held, and −0.14 from the atoms' shifts, to which the vibration at 196 cm⁻¹ (52% F, 26% N and 14% H, by kinetic energy) gives −0.11. The harvesting figure e₃₁,f²/ε is up to 0.23 GPa, with the normal along (x, y, z) = (0.00, 0.79, 0.62), where the film's relative permittivity is 7.8.", "In size, the largest longitudinal d is 5.0 pC/N, along (x, y, z) = (0.00, 0.57, 0.82). The largest voltage coefficient g of a plate with electrodes on its faces, which is d over the free crystal's permittivity, both along its normal, is 71.8 mV m/N, along (x, y, z) = (0.00, 0.59, 0.81). The largest shear coefficient of any cut is 9.7 pC/N in size, with the field along b, and the shear in a plane that contains the field. The hydrostatic coefficient, which is the polarisation that an equal pressure on all sides gives, is 3.9 pC/N in size. For a field along the polar axis, in whichever sense gives the larger result, the least of the three principal strain coefficients is −0.5 pC/N. That is no further from zero than its error of 0.8 pC/N, so its sign isn't settled.", "Those oversensitive figures came out as follows: the shear k² 3.0%.", "The lowest vibration at Γ, at 15 cm⁻¹, is too near zero to tell whether the crystal would distort.", "For comparison, the crystal was relaxed again and calculated wholly in PBEsol, with a U of 2.4 eV on V, without dispersion forces. Its volume there is 4.0% larger. Its gap on the k-mesh is then 2.25 eV. That gives a largest longitudinal e of 0.47 C/m² and d of 11.0 pC/N, though a small error in the forces would change that d by more than a quarter. That relaxation, and any run in PBEsol with phonons or Berry phases, count in this record's times, but not in its values.", "The remaining notes are on the crystal's structure and ground state.", "The magnetic order is undecided, since the lowest states are too close to rank with confidence."]}, "run_times": {"this_property": ["r²SCAN+U+rVV10 finite-difference Γ-point phonons with their ground state (64 atoms, 36 k-points, spin-polarised): 48 min on 16 vCPUs (Intel Xeon).", "r²SCAN+U+rVV10 single point with Berry-phase polarisation, 104 runs (64 atoms, 60 k-points, spin-polarised): 52 s to 4.1 min each on 16 vCPUs (Intel Xeon), summing to 2.5 h.", "HSE06 single point (64 atoms, 12 k-points, spin-polarised): 5.2 min on 16 vCPUs (Intel Xeon).", "HSE06 DFPT permittivity and Born charges with their ground state (64 atoms, 12 k-points, further k-points of its own for the field's response, spin-polarised): 13 min on 32 vCPUs (Intel Xeon).", "PBEsol+U single point, 2 runs (64 atoms, 16 k-points, spin-polarised): 47 to 70 s each on 4 vCPUs (Intel Xeon).", "PBEsol+U search for the lowest filling of the orbitals (64 atoms, 8 k-points, spin-polarised, light settings): 38 s on 4 vCPUs (Intel Xeon).", "PBEsol+U relaxation, 2 runs (64 atoms, spin-polarised): 51 s (16 k-points, 10 steps) and 67 s (80 k-points, 2 steps) on 16 vCPUs (Intel Xeon).", "PBEsol+U single point with band energies, 2 runs (64 atoms, 80 k-points, spin-polarised): 88 s (bands at 33 k-points) and 1.8 min (bands at 58 k-points) on 16 vCPUs (Intel Xeon).", "PBEsol+U DFPT Γ-point phonons, permittivity and Born charges with their ground state (64 atoms, 36 k-points, further k-points of its own for the field's response, spin-polarised): 13 min on 16 vCPUs (Intel Xeon).", "PBEsol+U single point with Berry-phase polarisation, 7 runs (64 atoms, 60 k-points, spin-polarised): 43 s to 3.1 min each on 16 vCPUs (Intel Xeon), summing to 8.3 min.", "Together these used 67 vCPU-hours."]}}